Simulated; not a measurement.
{"formula": "Ni2GeSe3", "space_group": "Imm2", "property": "electric field gradients and quadrupole couplings", "method": {"name": "r²SCAN", "program": "our DFT code", "known_error": "In our tests on 74 crystals, none a known magnet or with a U, 83 quadrupole couplings lay typically 10% from the measured ones, but small ones can be far off, and in four salts with nearly degenerate d orbitals Fe's Mössbauer splittings were mostly 1.6 to 3 times too large."}, "notes": ["The gradients are for atoms at rest. Vzz is the tensor's principal value of largest size. A coupling is the size of eQVzz/h, for the isotope's tabulated quadrupole moment Q (Stone, IAEA, INDC(NDS)-0833, 2021). A site's number counts its element's sites in the structure's order.", "The gradient at Ni is less sure than the known error says. In our repeats of gradients over 0.3 × 10²¹ V/m² that passed our other checks, our DFT code's and VASP's sizes differed by over a quarter at 17 of 48 sites of Ni and 12 of 44 of Ir, against 4% of all others.", "The gradients are those of the magnetic state, whose order, uneven filling of the orbitals or slight distortion can give a site a gradient or an asymmetry that the structure's symmetry forbids. Where it makes a site's atoms differ, the largest is given. An NQR line leaves out the hyperfine field of that order, which would split it.", "The remaining notes are on the crystal's structure and ground state.", "Without a U, r²SCAN can turn an insulating sulfide or selenide with moments into a metal, as r²SCAN did GaV₄S₈ in our tests, though most such metals had no gap in HSE06 either."], "caution": "Some of these results are doubtful; see the notes after them.", "values": {"sites": {"Ni": {"Vzz_1e21_V_per_m2": 1.94, "asymmetry": 0.18, "isotope": "61Ni", "quadrupole_coupling_size_MHz": 7.61, "highest_NQR_line_MHz": 3.83}, "Ge": {"Vzz_1e21_V_per_m2": -3.2, "asymmetry": 0.65, "Vzz_axis": "along b", "isotope": "73Ge", "quadrupole_coupling_size_MHz": 15.2, "highest_NQR_line_MHz": 2.44}, "Se1": {"Vzz_1e21_V_per_m2": -19.4, "asymmetry": 0.47}, "Se2": {"Vzz_1e21_V_per_m2": 24.0, "asymmetry": 0.12}}}, "structure": {"cell": {"a": 3.846, "b": 11.54, "c": 5.512}, "sites": [["Ni", "4d", 0, 0.3344, 0], ["Ge", "2a", 0, 0, 0.0327], ["Se", "2b", 0, 0.5, 0.2327], ["Se", "4d", 0, 0.1814, 0.2719]], "relaxed_in": "r²SCAN", "starting_structure": "a calculated one from the Alexandria database"}, "ground_state": {"method": "r²SCAN", "program": "our DFT code", "energy_above_hull_meV_per_atom": 137, "magnetic_order": "antiferromagnetic", "kind_of_order_is_decided_in_this_method": false}, "notes_on_the_results": {"notes": ["By Löwdin's projections, Ge's p orbital along the axis of Vzz holds 0.74 electrons, and the two across it 0.72 each on average. These counts move charge from anions to cations, so they compare only between sites with like neighbours, and to about 0.03 electron. In our tests an imbalance of under 0.2 electron followed the gradient poorly.", "At Ni, Se1 and Se2, a coarser mesh of k-points may change the gradient by up to a quarter, or by 0.04 × 10²¹ V/m² where it is small.", "The remaining notes are on the crystal's structure and ground state.", "The magnetic order is undecided, since the lowest states are too close to rank with confidence. Only some starts reach its moments, and DFT often gives such a metal moments that the real one lacks, so this one's may not be real."]}, "run_times": {"this_property": ["Our DFT code, r²SCAN single point with electric field gradients, 2 runs (12 atoms, spin-polarised): 3.4 min (378 k-points) and 5.0 min (792 k-points) on 16 vCPUs (Intel Xeon).", "Our DFT code, r²SCAN single point (12 atoms, 480 k-points, spin-polarised): 2.4 min on 16 vCPUs (Intel Xeon).", "Together these used 2.9 vCPU-hours."]}}